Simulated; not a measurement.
{"formula": "FeTaO4", "space_group": "Pbcn", "property": "lattice thermal conductivity", "of": {"temperature_K": 300}, "method": {"name": "the phonons' Boltzmann equation with three-phonon, four-phonon and isotope scattering but none by spins, and wave-like tunnelling between branches, on forces from r²SCAN+U", "program": "The DFT code, phono3py 4.13 and FourPhonon 1.3, with our own scripts for the force constants", "known_error": "In our test of r²SCAN near 300 K on 44 crystals that are bonded in three dimensions, it lay typically 13% above single crystals' measured values and 50% above polycrystals', and one in ten was off by a factor of 2. None of those was a metal or a magnet, or held hydrogen."}, "notes": ["The crystal is taken as perfectly ordered, and any mixing of its elements on one kind of site, as in a solid solution, would usually lower the conductivity, and greatly if their masses differ widely.", "The conductivity is a mean over directions, for the perfect lattice as it is at 0 K, whether or not that survives to this temperature.", "The force constants were fitted to the forces in 58 randomly displaced supercells, with Born charges found by perturbation theory with PBEsol+U, on the crystal as relaxed in that, with a U of 3.5 eV on Fe.", "The forces are those of the antiferromagnetic state that was calculated, at 0 K. Heat that the spins carry is left out, and so is their scattering of phonons. That scattering would lower the lattice's part, above all where the spins are disordered. In our test at 300 K, MnF₂, MnO and MnTe, and NiO and Fe₂O₃ with a U, came out at 0.7 to 1.4 times their measured conductivities, but Cr₂O₃ at 3.4 times.", "The strongest bonds set the cubic forces' share, which says little of a loosely held atom.", "The carriers' medians are weighted by the heat that each mode carries, and that of the free path needn't be the product of the other two. These medians follow whichever modes still carry the heat, so more scattering can raise them.", "Branches are counted from the lowest at each wavevector.", "The phonons' mesh has 315 wavevectors, and a listed mode's share of the heat is that of all its equivalent wavevectors together. The modes nearest Γ also stand for the longer waves that the mesh misses, so their shares, and those of the lowest frequencies, depend on the mesh.", "Tunnelling between branches is in the conductivity, and is left out of the shares of the heat and of the medians.", "The heat capacity and the diffusivity too are the vibrations' alone.", "Wavevectors q are in the reciprocal axes of the conventional cell.", "The values leave out spin–orbit coupling.", "The remaining notes are on the crystal's structure and ground state.", "In our tests on oxides, the gap in r²SCAN with a U missed measured ones by 0.5 eV on average, and was about as often too wide as too narrow.", "r²SCAN+U can choose the wrong magnetic order, or give one to a crystal that really has none."], "values": {"conductivity_W_per_m_K": 6.3, "conductivity_by_axis_W_per_m_K": {"a": 5.7, "b": 6.3, "c": 6.9}, "isotopically_pure_conductivity_W_per_m_K": 6.3, "conductivity_in_100_nm_grains_W_per_m_K": 4.4, "conductivity_by_axis_within_one_100_nm_grain_W_per_m_K": {"a": 4.0, "b": 4.5, "c": 4.8}, "frequency_below_which_heat_is_carried_in_100_nm_grains_cm-1": {"50%": 90, "90%": 266}, "percent_of_heat_by_the_lowest_three_branches_in_100_nm_grains": 48, "lattice_thermal_diffusivity_mm2_per_s": 2.2, "isochoric_heat_capacity_MJ_per_m3_K": 2.83, "heat_carriers": {"median_free_path_nm": 30, "median_speed_km_per_s": 2.9, "median_lifetime_ps": 10, "percent_of_heat_capacity_that_carries_half_the_heat": 0.87}, "frequency_below_which_heat_is_carried_cm-1": {"50%": 66, "90%": 195}, "percent_of_heat_by_frequency_cm-1": {"0 to 50": 34, "50 to 100": 34, "100 to 150": 14, "150 to 200": 8, "200 to 250": 2, "250 to 300": 2, "300 to 350": 1, "over 350": 4}, "percent_of_heat_by_branch": {"1": 28, "2": 16, "3": 17, "4": 4, "5": 4, "6": 3, "7 to 72": 27}, "modes_that_carry_the_most_heat": [{"branch": 3, "at": "q = (0, 0, 1/5)", "equivalent_wavevectors": 2, "frequency_cm-1": 44, "speed_km_per_s": 6.2, "lifetime_ps": 38, "percent_of_heat": 3.7}, {"branch": 1, "at": "q = (1/9, 1/7, 0)", "equivalent_wavevectors": 4, "frequency_cm-1": 34, "speed_km_per_s": 2.8, "lifetime_ps": 76, "percent_of_heat": 3.4}, {"branch": 1, "at": "q = (1/9, 1/7, 1/5)", "equivalent_wavevectors": 8, "frequency_cm-1": 41, "speed_km_per_s": 2.9, "lifetime_ps": 37, "percent_of_heat": 3.1}, {"branch": 1, "at": "q = (0, 1/7, 1/5)", "equivalent_wavevectors": 4, "frequency_cm-1": 37, "speed_km_per_s": 3.3, "lifetime_ps": 52, "percent_of_heat": 3.1}, {"branch": 1, "at": "q = (1/9, 0, 1/5)", "equivalent_wavevectors": 4, "frequency_cm-1": 33, "speed_km_per_s": 3.0, "lifetime_ps": 63, "percent_of_heat": 3.1}, {"branch": 3, "at": "q = (1/9, 0, 0)", "equivalent_wavevectors": 2, "frequency_cm-1": 48, "speed_km_per_s": 5.8, "lifetime_ps": 25, "percent_of_heat": 2.8}, {"branch": 3, "at": "q = (0, 1/7, 0)", "equivalent_wavevectors": 2, "frequency_cm-1": 52, "speed_km_per_s": 5.9, "lifetime_ps": 22, "percent_of_heat": 2.7}, {"branch": 1, "at": "q = (0, 0, 1/5)", "equivalent_wavevectors": 2, "frequency_cm-1": 22, "speed_km_per_s": 3.3, "lifetime_ps": 71, "percent_of_heat": 2.0}], "heat_capacity_weighted_anharmonic_linewidth_percent_of_frequency": 2.5, "cubic_forces_at_classical_thermal_displacements_percent_of_harmonic": 14, "four_phonon_percent_of_heat_carrying_phonons_scattering": 4, "tunnelling_percent_of_conductivity": 9}, "structure": {"cell": {"a": 4.678, "b": 5.633, "c": 10.066}, "sites": [["Fe", "4a", 0, 0, 0], ["Ta", "4c", 0, 0.332, 0.25], ["O", "8d", 0.2126, 0.2712, 0.0856], ["O", "8d", 0.2276, 0.0381, 0.3293]], "relaxed_in": "r²SCAN+U (U = 2.5 eV on Fe)", "starting_structure": "a calculated one from the Alexandria database"}, "ground_state": {"method": "r²SCAN+U", "program": "dft", "energy_above_hull_meV_per_atom": 10, "magnetic_order": "antiferromagnetic"}, "notes_on_the_results": {"notes": ["The conductivity would be 4% higher without four-phonon scattering, and 1% higher in the relaxation-time approximation.", "Our own correction for the longest sound waves, which phono3py's mesh samples poorly, gives 13% of the conductivity.", "The grains' walls are taken to scatter every phonon. The conductivity in grains includes 0.57 W/(m K) of tunnelling, which was calculated again with the walls' scattering added to the modes' widths. The values by axis within one grain include tunnelling.", "Tunnelling isn't calculated again for the mean values without four-phonon scattering and with one isotope of each element, but is held at 0.57 W/(m K).", "By the fitted force constants, the lowest optical mode at Γ is 79 cm⁻¹, moving the atoms mostly along b, with 91% of its kinetic energy on Ta; and the lowest mode of the waves that double the cell, at q = (0, 0, 1/2), is 52 cm⁻¹, moving the atoms mostly along b, with 71% of its kinetic energy on Ta, 16% on O and 13% on Fe. A mode can be low because its atoms are heavy, so these shares needn't show which atom is held most loosely.", "A separate calculation of its harmonic spectrum, by frozen waves, found no imaginary mode at its own wavevectors.", "The remaining notes are on the crystal's structure and ground state.", "The crystal lies 10 meV per atom above another structure of this formula, one from the Materials Project in space group P2/c."]}, "run_times": {"this_property": ["Drawing of randomly displaced supercells: 2 s on 4 vCPUs (AMD EPYC).", "r²SCAN+U single point, 62 runs (spin-polarised): from 13 s (96 atoms, 4 k-points) to 2.3 min (120 atoms, 6 k-points) on 16 vCPUs, summing to 41 min.", "PBEsol+U single point (24 atoms, 40 k-points, spin-polarised): 38 s on 4 vCPUs (Intel Xeon).", "PBEsol+U single point (24 atoms, 150 k-points, spin-polarised): 25 s on 16 vCPUs (Intel Xeon).", "PBEsol+U relaxation (24 atoms, 40 k-points, spin-polarised, 5 steps): 19 s on 16 vCPUs (Intel Xeon).", "PBEsol+U single point with band energies, 2 runs (24 atoms, 150 k-points, spin-polarised): 27 s (bands at 104 k-points) and 29 s (bands at 21 k-points) on 16 vCPUs (Intel Xeon).", "PBEsol+U DFPT permittivity and Born charges with their ground state (24 atoms, 60 k-points, further k-points of its own for the field's response, spin-polarised): 1.8 min on 16 vCPUs (Intel Xeon).", "phono3py and FourPhonon, phonon Boltzmann transport with three-phonon scattering and randomly sampled four-phonon processes, after a fit of force constants to given forces (24 atoms, 315 three-phonon q-points): 5.3 min on 16 vCPUs (AMD EPYC).", "Together these used 13 vCPU-hours."]}}